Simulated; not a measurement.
{"title": "The residual resistivity of LiAl (B32) with vacancies on sites of Al, 6.2 for each 100 of all its sites, which is 12% of its Al sites", "composition, at.%": {"Li": 53.3, "Al": 46.7}, "the perfect crystal": "LiAl (B32), Fd-3m (227)", "series": ["The residual resistivity of LiAl (B32) with vacancies on sites of Al", "The residual resistivity of LiAl (B32) with defects, about 6 for each 100 of all the crystal's sites", "The residual resistivity of aluminides with vacancies on sites of Al, about 6 for each 100 of all the crystal's sites"], "method": "The Kubo–Greenwood formula, summed by our own script on the levels and velocities of plane-wave PAW DFT in VASP 6.6.1, in r²SCAN, PBEsol and LDA, all on structures that PBEsol relaxed at 400 eV on 2×2×2 k-points. Each method has one self-consistent run on each cell, on 8 other inequivalent k-points, at 400 eV, with a Gaussian smearing of 0.1 eV and the PBE PAW datasets Li and Al. The runs have no spin, and no moments were tried. A periodic cell conducts perfectly by itself, so each one's conductivity, as a mean over directions, was summed with an added scattering rate η of 0.1 to 0.5 eV (a Lorentzian's half width), and fitted to 1/(ρ + aη) + cη. The result is the cells' mean ρ, and the extrapolation is our own. The atoms are at rest, so it leaves out phonons, as well as grain boundaries, surfaces, spin–orbit coupling and localisation beyond the cell.", "structures found by": "Three supercells of different shapes each had 96 Li and 96 Al sites. In each, 12 random Al atoms were taken out. Each cell was shaken and relaxed on the learned potential PET-MAD, and PBEsol then relaxed its atoms and its cell. The disorder is frozen in, and wasn't annealed. We didn't calculate whether the crystal would hold so much, or would hold it in this form, so a real film may instead have other defects, clusters or a second phase.", "our tests": "We compared about 680 of our results with about 3 defects for each 100 sites, in PBEsol, with the dilute limit by another method and program, which they needn't match exactly. In hosts with ample carriers, about 530 defects with no spin gave a median of 0.99 times that limit, with four fifths between 0.78 and 1.22 times, and all between 0.3 and 2.5. Another 70 weak scatterers, whose limit is under 5 µΩ·cm, gave 0.8 to 2.3 times, and 34 that were run with spin 0.2 to 1.9. In semimetals and other hosts with few carriers, 46 gave 0.1 to 3.3 times. That leaves out the cases that we call unresolved and ten whose guests lay in another place, and no larger amount was compared. The functionals share these errors, so their spread is no bound on them.", "lab check": "This method narrowly passed its lab check on crystals. r²SCAN (or PBEsol, for three with moments) was off by a factor of 1.32 on average, where our limit for passing is 1.35, against the measured residual resistivities of 21 crystals with 2 to 26% of vacancies or solutes. It gave 0.6 to 1.3 times the measured value, but 3.5 times for one nitride whose perfect crystal is unstable. It put in the right order all ten pairs that differ only in amount, and whose measured values differ by over 20%. None had interstitials or exchanged atoms, and none was of NiAl, TiN, Ru, Mo, Rh or Ir.", "doubts": ["Some of these results are doubtful; see the notes after them."], "results": {"r²SCAN": {"the residual resistivity, in µΩ·cm": 127, "the same from each cell alone, µΩ·cm": [134, 151, 96.6], "the same from η of 0.2 to 0.6 eV, µΩ·cm": 138, "the same for the perfect crystal, which should give zero, µΩ·cm": 5.0, "states at the Fermi level, per eV and atom": 0.19, "the perfect crystal's states there": 0.18}, "PBEsol": {"the residual resistivity, in µΩ·cm": 116, "the same from each cell alone, µΩ·cm": [121, 137, 89.0], "the same from η of 0.2 to 0.6 eV, µΩ·cm": 126, "the same for the perfect crystal, which should give zero, µΩ·cm": 4.2, "states at the Fermi level, per eV and atom": 0.21, "the perfect crystal's states there": 0.22}, "LDA": {"the residual resistivity, in µΩ·cm": 115, "the same from each cell alone, µΩ·cm": [120, 136, 88.2], "the same from η of 0.2 to 0.6 eV, µΩ·cm": 125, "the same for the perfect crystal, which should give zero, µΩ·cm": 4.2, "states at the Fermi level, per eV and atom": 0.21, "the perfect crystal's states there": 0.22}}, "the methods' range, as % of their mean": 10, "the resistivity over the number of defects for each 100 of all the sites, µΩ·cm": {"r²SCAN": 20, "PBEsol": 19, "LDA": 18}, "each element's rough share of the states at the Fermi level within the atoms' spheres, in r²SCAN, %": {"Li": 33, "Al": 67}, "the relaxed cells, in PBEsol": {"density, g/cm³": 1.63, "the perfect crystal's density, g/cm³": 1.77, "swelling over the perfect crystal with as many sites, % by volume (unsure by 0.5 points or more)": -2.3, "the largest principal strain of any cell against the perfect crystal, at equal volumes, % (unsure by up to 2 points)": 0.7, "rms move of the atoms from their sites, Å": 0.36, "shortest and typical distance from an atom of the first element to the nearest of the second, Å": {"Al–Al": [2.56, 2.68], "Al–Li": [2.63, 2.71], "Li–Li": [2.57, 2.68]}}, "the first cell": {"vectors, Å": [[9.412, 9.421, -0.018], [-9.397, 9.418, -6.283], [-6.297, 6.279, 12.614]], "atoms, Å": [["Li", -4.56, 14.08, -1.45], ["Li", -6.57, 12.84, -2.75], ["Li", -1.81, 17.52, -1.87], ["Li", -3.11, 15.52, -3.1], ["Li", -7.83, 10.88, -1.49], ["Li", -9.3, 9.42, -3.18], ["Li", 1.62, 11.1, 1.6], ["Li", 0.31, 9.35, 0.05], ["Li", 4.65, 14.05, 1.43], ["Li", 2.92, 12.17, -0.45], ["Li", -1.54, 7.82, 1.64], ["Li", -3.09, 6.26, -0.02], ["Li", 1.87, 8.13, 5.04], ["Li", 0.41, 6.4, 3.18], ["Li", 4.75, 10.62, 4.54], ["Li", 2.87, 9.03, 2.73], ["Li", -1.56, 4.75, 4.68], ["Li", -3.19, 3.22, 3.15], ["Li", -5.09, 17.46, 1.15], ["Li", -6.67, 15.29, -0.29], ["Li", -10.87, 11.06, 1.46], ["Li", -3.07, 18.85, 0.07], ["Li", -8.01, 14.28, 1.78], ["Li", -8.98, 13.0, -0.38], ["Li", -1.18, 14.37, 1.94], ["Li", -2.99, 12.6, 0.18], ["Li", 1.3, 16.91, 1.89], ["Li", -0.05, 15.74, -0.12], ["Li", -4.7, 10.99, 1.63], ["Li", -6.31, 9.33, 0.1], ["Li", -1.93, 10.77, 5.06], ["Li", -3.1, 9.44, 3.09], ["Li", 1.37, 14.42, 4.47], ["Li", 0.18, 12.21, 3.59], ["Li", -4.46, 8.13, 5.06], ["Li", -6.1, 6.33, 3.19], ["Li", 1.72, 10.96, 7.84], ["Li", 0.1, 9.65, 6.21], ["Li", -4.58, 4.82, 8.04], ["Li", 2.98, 12.52, 6.06], ["Li", -2.04, 8.4, 7.34], ["Li", -3.09, 6.22, 6.31], ["Li", -7.86, 17.22, 4.64], ["Li", -10.17, 16.24, 3.26], ["Li", -4.68, 20.37, 4.69], ["Li", -6.27, 18.82, 3.19], ["Li", -11.03, 14.08, 4.63], ["Li", -3.1, 21.89, 3.1], ["Li", -4.7, 14.13, 4.72], ["Li", -6.3, 12.59, 3.13], ["Li", -1.35, 17.04, 4.44], ["Li", -3.27, 15.76, 3.05], ["Li", -7.78, 10.97, 4.77], ["Li", -9.37, 9.52, 3.13], ["Li", -1.48, 14.45, 8.26], ["Li", -3.12, 12.73, 6.44], ["Li", 1.34, 17.06, 8.11], ["Li", -0.05, 15.69, 6.33], ["Li", -4.35, 10.58, 7.62], ["Li", -6.39, 9.35, 6.44], ["Li", -1.39, 11.43, 11.47], ["Li", -2.86, 9.42, 9.78], ["Li", 1.24, 14.0, 11.15], ["Li", -0.03, 12.5, 9.38], ["Li", -4.78, 7.78, 10.99], ["Li", 3.03, 15.59, 9.52], ["Li", -1.87, 14.23, -5.05], ["Li", -9.8, 18.47, 5.93], ["Li", -7.81, 7.86, -4.77], ["Li", -6.19, 21.96, 6.26], ["Li", -4.77, 11.08, -4.54], ["Li", -12.36, 15.9, 6.22], ["Li", -4.7, 17.28, 7.73], ["Li", -6.33, 15.66, 6.3], ["Li", -10.96, 11.01, 7.79], ["Li", -3.07, 18.8, 6.22], ["Li", -7.86, 14.08, 7.88], ["Li", -9.41, 12.6, 6.26], ["Li", 1.58, 7.73, -1.67], ["Li", -6.21, 12.44, 9.37], ["Li", -1.25, 16.97, 10.66], ["Li", -3.56, 16.12, 9.84], ["Li", -1.5, 4.66, -1.55], ["Li", -9.44, 9.54, 9.45], ["Li", 5.05, 7.7, 1.51], ["Li", 2.81, 6.62, 0.42], ["Li", 7.54, 10.68, 1.89], ["Li", 6.23, 9.51, 0.01], ["Li", 1.55, 4.6, 1.54], ["Li", -0.09, 3.04, 0.09], ["Li", -1.56, 10.98, -1.49], ["Li", -3.09, 9.42, -3.13], ["Li", 1.59, 14.2, -1.63], ["Li", 0.2, 12.36, -3.03], ["Li", -4.68, 7.86, -1.54], ["Li", -6.22, 6.26, -3.2], ["Al", -7.76, 11.02, -4.71], ["Al", 9.34, 9.4, -0.02], ["Al", -4.81, 14.03, -4.67], ["Al", -12.54, 18.8, 6.28], ["Al", -1.58, 17.22, -4.78], ["Al", -1.48, 7.85, -1.56], ["Al", -3.14, 6.25, -3.11], ["Al", -0.03, 9.46, -3.18], ["Al", 4.67, 14.09, -1.51], ["Al", -3.09, 18.87, 9.4], ["Al", -1.53, 4.77, 1.64], ["Al", 6.3, 12.45, 0.0], ["Al", 0.02, 6.3, 0.06], ["Al", 4.57, 11.02, 1.58], ["Al", 3.23, 9.41, -0.02], ["Al", -0.06, 3.05, 3.11], ["Al", -4.69, 17.17, -1.61], ["Al", -6.17, 15.67, -3.09], ["Al", -10.91, 11.06, -1.5], ["Al", -4.7, 11.01, -1.52], ["Al", -6.25, 9.39, -3.13], ["Al", -1.49, 14.06, -1.59], ["Al", -3.09, 12.57, -3.14], ["Al", 1.59, 17.23, -1.64], ["Al", -0.06, 15.69, -3.25], ["Al", -4.66, 7.86, 1.56], ["Al", -6.3, 6.32, 0.04], ["Al", -1.4, 10.94, 1.62], ["Al", -3.08, 9.42, 0.03], ["Al", 1.67, 13.99, 1.53], ["Al", 0.02, 12.59, 0.02], ["Al", -1.49, 7.84, 4.64], ["Al", -3.21, 6.29, 3.19], ["Al", 0.09, 9.43, 3.26], ["Al", 4.67, 14.15, 4.77], ["Al", 3.17, 12.57, 3.24], ["Al", -10.89, 14.02, 1.52], ["Al", 6.19, 12.52, 6.27], ["Al", -7.92, 17.27, 1.63], ["Al", -0.15, 6.42, 6.39], ["Al", -4.8, 20.43, 1.54], ["Al", -7.86, 11.01, 1.53], ["Al", 0.0, 18.72, 0.01], ["Al", -4.72, 14.15, 1.52], ["Al", -6.26, 12.55, 0.07], ["Al", -1.52, 17.24, 1.62], ["Al", -3.04, 15.72, 0.03], ["Al", -4.72, 11.0, 4.75], ["Al", -6.27, 9.37, 3.17], ["Al", -1.56, 14.13, 4.7], ["Al", -3.07, 12.55, 3.15], ["Al", 1.59, 17.24, 4.71], ["Al", -4.64, 7.77, 8.06], ["Al", -6.27, 6.32, 6.41], ["Al", -1.59, 11.01, 7.86], ["Al", 1.56, 14.09, 7.86], ["Al", -0.07, 12.66, 6.37], ["Al", -7.89, 20.42, 4.74], ["Al", -0.03, 9.53, 9.38], ["Al", -14.03, 14.21, 4.72], ["Al", 3.12, 12.62, 9.5], ["Al", -7.9, 14.21, 4.68], ["Al", -9.4, 12.5, 3.19], ["Al", -4.71, 17.27, 4.76], ["Al", -6.22, 15.75, 3.11], ["Al", -1.57, 20.38, 4.72], ["Al", -3.17, 18.81, 3.05], ["Al", -7.89, 11.02, 7.86], ["Al", 0.0, 18.75, 6.28], ["Al", -4.67, 14.24, 7.98], ["Al", -6.21, 12.56, 6.36], ["Al", -1.6, 17.27, 7.91], ["Al", -3.05, 15.71, 6.27], ["Al", -4.73, 11.0, 11.13], ["Al", -6.28, 9.39, 9.4], ["Al", -1.69, 14.15, 11.08], ["Al", -3.12, 12.49, 9.46], ["Al", 1.54, 17.27, 10.98], ["Al", -10.97, 14.13, 7.87], ["Al", -12.56, 12.57, 6.28], ["Al", -7.89, 17.32, 7.83], ["Al", -9.46, 15.7, 6.29], ["Al", -4.7, 20.37, 7.87], ["Al", -6.32, 18.88, 6.27]]}, "notes_on_the_results": {"doubts": ["These vacancies began as plain ones. In our other runs a lone one on some or all of those sites is only metastable, as it's lower once an atom of the other element has moved into it. We didn't calculate that form's resistivity.", "In the relaxation up to 18 of a cell's atoms on sites moved by over 0.6 Å, so many of its defects may have changed their form, and the name says only how they began."]}, "run_times": ["relaxations with the learned potential PET-MAD, and not DFT, 4 runs (180 to 192 atoms): 37 to 96 s each on 4 vCPUs (AMD EPYC).", "PBEsol relaxation, in VASP, 4 runs (180 to 192 atoms): 100 to 571 s each on 32 vCPUs (AMD EPYC).", "r²SCAN single point with optical matrix elements, in VASP, 6 runs (180 to 192 atoms): 623 to 983 s each on 32 vCPUs (AMD EPYC, Intel Xeon).", "PBEsol single point with optical matrix elements, in VASP, 6 runs (180 to 192 atoms): 290 to 405 s each on 32 vCPUs (AMD EPYC, Intel Xeon).", "LDA single point with optical matrix elements, in VASP, 6 runs (180 to 192 atoms): 233 to 376 s each on 32 vCPUs (AMD EPYC, Intel Xeon)."]}